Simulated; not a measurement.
{"formula": "Ce3Al", "space_group": "P6_3/mmc", "property": "relaxed structure and ground state", "method": {"name": "PBEsol", "program": "dft", "in_general": "The crystal is relaxed with density functional theory in a plane-wave PAW code, using PBEsol, a GGA functional, with spin. DFT starts from a learned potential's guess (PET-MAD or PET-OMat) where that lies near the starting structure, and from the starting structure too where the guess goes far. A few collinear magnetic orders are tried wherever a moment survives, and the relaxation keeps the starting symmetry unless such an order lowers it. All this is at 0 K, for perfectly ordered crystals, without zero-point energy, spin–orbit coupling, a Hubbard U or long-range dispersion forces."}, "notes": ["Ce's 4f electrons are in the valence. Functionals often place such levels poorly, and we haven't tested PBEsol on them."], "values": {"volume_Å3_per_atom": 24.52, "density_g_per_cm3": 7.57, "formation_energy_eV_per_atom": -0.122, "band_gap_eV": 0.0, "magnetic_order": "none"}, "structure": {"cell": {"a": 6.551, "c": 5.277}, "sites": [["Ce", "6h", 0.8105, 0.621, 0.25], ["Al", "2c", "1/3", "2/3", 0.25]], "relaxed_in": "PBEsol", "starting_structure": "a measured one from the Crystallography Open Database", "before_relaxation": {"space_group": "P6_3/mmc", "cell": {"a": 7.043, "c": 5.451}, "sites": [["Ce", "6h", 0.8238, 0.6476, 0.25], ["Al", "2c", "1/3", "2/3", 0.25]]}}, "measured": ["Measured at an unlisted temperature: a = 7.043 Å and c = 5.451 Å (Havinga, Journal of the Less-Common Metals 41, 241, 1975; COD 1540060). The relaxed volume is 16.2% smaller. In the measured cell, the relaxed fractional coordinates put every atom within 0.17 Å of its measured place. One Ce atom's nearest neighbours in the measured crystal include Ce at 3.32 Å, and in the relaxed one those two lie 2.83 Å apart."], "notes_on_the_results": {"notes": ["Relaxed Ce₃Al: space group P6_3/mmc, 8 atoms in the primitive cell, 24.52 Å³ per atom, 7.57 g/cm³", "Neighbours: Ce has 8 Ce (2 at 2.83, 4 at 3.40 and 2 at 3.72 Å) and 4 Al (2 at 3.10 and 2 at 3.29 Å) [anticuboctahedron]. Al has 12 Ce (6 at 3.10 and 6 at 3.29 Å) [anticuboctahedron].", "DFT ends in this structure both from the starting structure and from a learned potential's guess.", "Formation energy: −0.122 eV per atom, from fcc Ce (space group Fm-3m) and fcc Al (space group Fm-3m).", "Magnetism: no moments. No lower state came from starting with parallel or opposed spins.", "Band gap (PBEsol): none, so it is a metal. The density of states at the Fermi level, averaged over about 0.1 eV, is 2.95 per eV per atom."]}, "run_times": {"this_calculation": ["PBEsol single point, 15 runs: from 3 s (8 atoms, 189 k-points, light settings) to 3.0 min (16 atoms, 126 k-points, spin-polarised, light settings) on 4 vCPUs (AMD EPYC), summing to 11 min.", "PBEsol relaxation, 4 runs (8 atoms): from 5 s (80 k-points, 2 steps) to 62 s (80 k-points, spin-polarised, 8 steps) on 4 vCPUs (AMD EPYC), summing to 2.5 min.", "PBEsol single point with band energies (8 atoms, 288 k-points, bands at 116 k-points): 14 s on 4 vCPUs (AMD EPYC).", "Together these used 54 vCPU-minutes."]}}